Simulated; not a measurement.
{"formula": "NaTlSnF6", "space_group": "P312", "property": "relaxed structure and formation energy", "method": {"name": "r²SCAN", "program": "our DFT code", "known_error": "On oxides and halides in our tests, it missed measured formation enthalpies by 0.07 eV per atom and volumes by 1% on average. Its competing phases and elements may have used any of our builds. Put on one zero, their energies agreed within 0.13 meV per atom in nine of ten, but about one magnetic run in fifty ended in another state."}, "notes": ["A learned potential took the relaxation's first steps, and DFT finished it. No distortion of lower symmetry was looked for, except any that an order of spins or orbitals brings, so the crystal may be unstable against one.", "The values with spin–orbit coupling rest on a further run, with no atom moved. All the others leave it out. In our tests on six compounds, our DFT code and VASP differed by 0.01 eV per atom on average in the coupling's effect on the formation energy.", "The hull is built from a list of measured and predicted phases of these elements, in the same method. Most of those were relaxed by a learned potential and then loosely by DFT, which in a few left the potential's cell as it was.", "Without spin–orbit coupling, which lowers free atoms of Tl, Pb, Bi and Po, the cohesive energy is too high.", "The formation energy is relative to bcc Na, hcp Tl, grey Sn and F₂ molecules.", "Our list of phases has no other structure of this formula, so none was compared.", "Without spin–orbit coupling, the gap in r²SCAN of a halide of Tl or Pb is typically about 10% too narrow."], "values": {"formation_energy_eV_per_atom": -2.679, "energy_above_hull_meV_per_atom": 23, "cohesive_energy_eV_per_atom": 3.98, "band_gap_eV": 4.76, "gap_is_direct": false, "least_direct_gap_eV": 4.92, "density_g_per_cm3": 4.59, "volume_Å3_per_atom": 18.49, "magnetic_order": "none", "formation_energy_with_spin_orbit_eV_per_atom": -2.653, "band_gap_with_spin_orbit_eV": 4.68, "least_direct_gap_with_spin_orbit_eV": 4.84, "dimensions_of_bonding": 3, "is_polar": false, "nearest_neighbours_Å": {"Sn–F": 1.98, "Na–F": 2.3, "Tl–F": 2.8}, "neighbours": {"Na": "6 F at 2.30 Å [NaF₆ octahedron, angles 70 to 99°]", "Tl": "6 F at 2.80 Å [TlF₆ octahedron, angles 85 to 101°]", "Sn": "6 F at 1.98 Å [SnF₆ octahedron, angles 84 to 93°]", "F": "1 Sn at 1.98 Å, 1 Na at 2.30 Å and 1 Tl at 2.80 Å"}, "shortest_distances_of_other_pairs_Å": {"Na–Sn": 3.35}, "lowest_mixture_of_other_formulas": [{"formula": "Na2SnF6", "space_group": "P4_2/mnm", "share_of_atoms": 0.5, "formation_energy_eV_per_atom": -2.939, "structure_is_from": "the Materials Project"}, {"formula": "Tl2SnF6", "space_group": "P-3m1", "share_of_atoms": 0.5, "formation_energy_eV_per_atom": -2.465, "structure_is_from": "the Materials Project"}], "energy_above_that_mixture_meV_per_atom": 23}, "structure": {"cell": {"a": 5.799, "c": 5.713}, "sites": [["Na", "1a", 0, 0, 0], ["Tl", "1d", "1/3", "2/3", 0.5], ["Sn", "1e", "2/3", "1/3", 0], ["F", "6l", 0.3745, 0.0621, 0.8054]], "relaxed_in": "r²SCAN", "before_relaxation": {"source": "a calculated one from the Alexandria database", "space_group": "P312", "cell": {"a": 5.923, "c": 5.737}, "sites": [["Na", "1a", 0, 0, 0], ["Tl", "1d", "1/3", "2/3", 0.5], ["Sn", "1e", "2/3", "1/3", 0], ["F", "6l", 0.3756, 0.0632, 0.8034]]}}, "notes_on_the_results": {"notes": ["Through its 6 F, Na shares edges with 3 Sn, and corners with 6 Tl. Through its 6 F, Tl shares corners with 6 Na and 6 Sn. Through its 6 F, Sn shares edges with 3 Na, and corners with 6 Tl.", "No moments survive from a start with parallel spins.", "The band gap is indirect, from a point near k = (0.34, 0.33, 0.19) to A. The least direct gap lies at A. Here k is in the reciprocal axes of the conventional cell."]}, "run_times": {"relaxation_and_ground_state": ["The learned potential PET-MAD, first guess at the structure, which DFT may not use (9 atoms): 11 s on 4 vCPUs (Intel Xeon).", "Our DFT code, r²SCAN single point, 2 runs (9 atoms, 4×4×4 k-mesh): 6 s and 15 s (spin-polarised) on 4 vCPUs.", "Our DFT code, r²SCAN relaxation (9 atoms, 4×4×4 k-mesh, 7 steps): 14 s on 4 vCPUs (Intel Xeon).", "Our DFT code, r²SCAN relaxation (9 atoms, 7×7×7 k-mesh, 2 steps): 7 s on 16 vCPUs (AMD EPYC).", "Our DFT code, r²SCAN single point with band energies, 3 runs (9 atoms, 4×4×4 k-mesh): from 6 s (bands at 12 k-points) to 12 s (bands at 68 k-points) on 4 vCPUs (AMD EPYC), summing to 25 s.", "Our DFT code, r²SCAN+SOC single point with band energies (9 atoms, 4×4×4 k-mesh, bands at 10 k-points): 11 s on 4 vCPUs (AMD EPYC).", "Together these used 7.3 vCPU-minutes."]}}